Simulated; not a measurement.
{"formula": "Rb3(B12H12)I", "space_group": "R-3m", "property": "band gap", "method": {"name": "HSE06, without phonons or spin–orbit coupling, but for the values that name the coupling", "program": "dft", "known_error": "In our tests on ten ionic halides to which it gave 4 to 6 eV, HSE06 was 1.1 to 2.6 eV narrower than the measured band gap."}, "notes": ["HSE06's band edges were sought on its k-mesh, at points where the ground state's bands lie at or near their edges, and where its own levels pointed to a narrower gap. So a place that symmetry doesn't fix is usually taken from those bands, and is only rough.", "The change that spin–orbit coupling makes to the gap is from HSE06 made self-consistent with it.", "Coordinates of k are in the reciprocal axes of the conventional cell."], "structure": {"cell": {"a": 10.406, "c": 11.498}, "sites": [["Rb", "9d", 0.5, 0, 0.5], ["B", "18h", 0.0568, 0.9432, 0.3832], ["B", "18h", 0.0921, 0.9079, 0.5277], ["H", "18h", 0.0972, 0.9028, 0.3006], ["H", "18h", 0.1574, 0.8426, 0.5483], ["I", "3a", 0, 0, 0]], "relaxed_in": "r²SCAN", "starting_structure": "a calculated one from the Materials Project"}, "values": {"band_gap_eV": 5.79, "gap_type": "indirect, but nearly direct", "valence_top_at": "near k = (0.22, 0.22, 0)", "conduction_bottom_at": "Γ", "least_direct_gap_eV": 5.8, "least_direct_gap_at": "Γ", "band_gap_with_spin_orbit_eV": 5.53, "least_direct_gap_with_spin_orbit_eV": 5.54}, "ground_state": {"method": "r²SCAN", "program": "dft", "energy_above_hull_meV_per_atom": 2, "band_gap_eV": 5.2, "band_gap_with_spin_orbit_eV": 4.96, "magnetic_order": "none"}, "notes_on_the_results": {"notes": ["At their nearest, the two edges' k-points lie 0.27 Å⁻¹ apart."]}, "run_times": {"this_property": ["HSE06 single point with band energies (28 atoms, 3×3×3 k-mesh, bands at 2 k-points): 53 s on 16 vCPUs (AMD EPYC).", "HSE06+SOC single point with band energies (28 atoms, 3×3×3 k-mesh, bands at 2 k-points): 4.3 min on 16 vCPUs (Intel Xeon).", "Together these used 83 vCPU-minutes."]}}